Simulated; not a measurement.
{"material": "Hf0.5Zr0.5O2 with Ga on 12.5% of the cation sites and Nb on 12.5% of the cation sites, stress-free", "wanted": "its permittivity, stiffness and piezoelectric constants", "series": ["Hf0.5Zr0.5O2 with 4 X on cation sites and 4 Nb on cation sites, in a cell of 32 formula units, stress-free: the element X changes", "Hf0.5Zr0.5O2 with n Ga on cation sites and n Nb on cation sites, in a cell of 32 formula units, stress-free: the number n changes", "Fluorite oxides with 4 Ga on cation sites and 4 Nb on cation sites, in a cell of 32 formula units, stress-free: the host changes"], "method": "Plane-wave PAW DFT in our DFT code, at 0 K, in a neutral periodic cell of 32 formula units, Hf12Zr12Ga4Nb4O64, with a smooth cutoff centred at 570 eV (510 in HSE06). Structures were searched with the learned potential PET-MAD, and relaxed on the forces of r²SCAN+rVV10. The cations are in one fixed quasi-random arrangement. The search for the tetragonal phase leans against forms in which Hf and Zr lose their eighth bond, so such a form can lie lower. The cell's edges are relaxed and its angles held, but for the monoclinic one. Values in r²SCAN, PBEsol, LDA and HSE06 are each relaxed again in that functional, on its own lattice. Gaps are between the last filled and the first empty level on four k-points that include Γ, after a search for lower electronic states. Optical permittivities and Born charges are by perturbation theory, on k-points that our DFT code refines. The ions' harmonic response, the stiffness and the Berry phases are by finite differences on the k-point (¼, ¼, ¼), and in HSE06 on those four points.", "definitions": "Permittivities are relative and at fixed strain, stiffnesses are at fixed field, and piezoelectric constants are the proper ones. All are those of one domain, with no part from moving walls, hopping defects or a change of phase. Axes 1, 2 and 3 are x, y and z, which lie along or near each cell's a, b and c. In the polar phase a is the long axis, and c points along the polarisation as counted from the fluorite structure. The tetragonal phase has a cell like the fluorite's, and its fourfold axis is that of its largest shift, which is usually a. d33f is along c, with the plane across it clamped. A mean is a third of the trace. The effective polar frequency is that at which one vibration with all the Born charges' strength would give the ions' part of the permittivity. The shifts are means along axis 3, for a field or a strain along it, and linearity is tested only there. Coordinations are Hoppe's effective ones.", "known_errors": ["Mean errors of r²SCAN+rVV10 against measurements at room temperature, with marks that were set beforehand: monoclinic and polar fluorites' static permittivity, 17% on 4 values (mark 25%); bulk yttria-stabilised zirconia's static permittivity, 21% on 4 values (mark 20%) and 44% on 1 change with doping, which misses; doped tetragonal and cubic films' static permittivity, 41% on 6 values (mark 25%), which misses; yttria-stabilised zirconia's optical permittivity, 9% on 1 value (mark 10%).", "For HfO2 and its alloys alone, the sizes were off by these amounts: static permittivity −31 to +145% (8 values).", "For ZrO2 and its alloys alone, the sizes were off by these amounts: static permittivity −11 to +27% (6 values); optical permittivity +9% (1 value).", "Laboratories differ by up to about half on these permittivities. Stiffnesses, piezoelectric constants, strained films and uncompensated vacancies weren't checked against measurements.", "Against denser k-meshes, in one or two doped cells, the semilocal permittivities, stiffnesses and e33 moved by 0.2% at most, and the shears' e by under 2%, but the one k-point splits tetragonal HfO2's two equal principal values by up to 6%.", "In 16 polar cells VASP, along our DFT code's patterns of shifts, differed on average by 2.9% in the ions' part of ε33, 3.7% in e33 and 0.6% in C33.", "In 3 doped hafnias, the standard deviation between two or three quasi-random arrangements was 0 to 2% in the monoclinic phase's mean static permittivity, 1 to 5% in the polar one's, 18 to 39% in the tetragonal one's and 7 to 43% in e33.", "In 5 doped zirconias, the standard deviation between two or three quasi-random arrangements was 0 to 1% in the monoclinic phase's mean static permittivity, 1 to 10% in the polar one's, 2 to 7% in the tetragonal one's and 3 to 32% in e33."], "doubts": ["Some of these results are doubtful; see the notes after them."], "phases": {"polar orthorhombic (Pca2₁)": {"mean_static_permittivity": {"r²SCAN+rVV10": 27.0, "r²SCAN": 35.5, "PBEsol": 28.2, "LDA": 25.6}, "static_permittivity_11_22_33": {"r²SCAN+rVV10": [20.3, 29.6, 30.9], "r²SCAN": [19.1, 37.5, 49.9], "PBEsol": [21.8, 31.4, 31.3], "LDA": [20.9, 28.2, 27.7]}, "mean_optical_permittivity": {"r²SCAN+rVV10": 5.02, "r²SCAN": 4.92, "PBEsol": 5.49, "LDA": 5.5}, "e33_C_per_m2": {"r²SCAN+rVV10": -2.1, "r²SCAN": -3.68, "PBEsol": -1.92, "LDA": -1.89}, "e31_C_per_m2": {"r²SCAN+rVV10": -3.65, "r²SCAN": -4.5, "PBEsol": -3.31, "LDA": -2.5}, "e32_C_per_m2": {"r²SCAN+rVV10": -2.52, "r²SCAN": -3.81, "PBEsol": -2.3, "LDA": -2.04}, "e15_C_per_m2": {"r²SCAN+rVV10": -0.54, "r²SCAN": -0.57, "PBEsol": -0.53, "LDA": -0.38}, "e24_C_per_m2": {"r²SCAN+rVV10": 0.9, "r²SCAN": 0.56, "PBEsol": 0.94, "LDA": 0.98}, "d33_pm_per_V": {"r²SCAN+rVV10": -2.4, "r²SCAN": -8.8, "PBEsol": -2.1, "LDA": -2.5}, "d31_pm_per_V": {"r²SCAN+rVV10": -13.3, "r²SCAN": -26.6, "PBEsol": -11.6, "LDA": -6.0}, "d32_pm_per_V": {"r²SCAN+rVV10": -3.3, "r²SCAN": -4.0, "PBEsol": -3.0, "LDA": -2.7}, "d15_pm_per_V": {"r²SCAN+rVV10": -8.6, "r²SCAN": -20.4, "PBEsol": -9.0, "LDA": -5.2}, "d24_pm_per_V": {"r²SCAN+rVV10": 12.3, "r²SCAN": 8.3, "PBEsol": 13.9, "LDA": 13.6}, "d33f_pm_per_V": {"r²SCAN+rVV10": -5.71, "r²SCAN": -11.91, "PBEsol": -5.39, "LDA": -5.01}, "C11_C22_C33_GPa": {"r²SCAN+rVV10": [248, 353, 373], "r²SCAN": [171, 340, 341], "PBEsol": [252, 342, 359], "LDA": [321, 365, 377]}, "C23_C13_C12_GPa": {"r²SCAN+rVV10": [120, 65, 83], "r²SCAN": [111, 30, 75], "PBEsol": [119, 72, 90], "LDA": [129, 97, 120]}, "C44_C55_C66_GPa": {"r²SCAN+rVV10": [74, 63, 99], "r²SCAN": [65, 28, 72], "PBEsol": [69, 59, 95], "LDA": [73, 73, 109]}, "Hill_bulk_and_shear_moduli_GPa": {"r²SCAN+rVV10": [163, 91], "r²SCAN": [129, 66], "PBEsol": [164, 86], "LDA": [194, 96]}, "gap_eV": {"r²SCAN+rVV10": 3.41, "r²SCAN": 3.58, "PBEsol": 3.01, "LDA": 2.99}, "lattice_constants_A": {"r²SCAN+rVV10": [5.274, 4.979, 5.026], "r²SCAN": [5.343, 4.995, 5.049], "PBEsol": [5.264, 4.978, 5.021], "LDA": [5.202, 4.939, 4.978]}, "no_value": {"HSE06": "It relaxed to a structure nearer to the Pbcn phase. It ended 0.09 Å rms from the pure Pbcn phase, with 0 atoms over 0.7 Å from its sites, and 0% of the way to the monoclinic phase."}, "what_explains_them_in_r²SCAN+rVV10": {"volume_per_cation_site_A3": 33.0, "density_g_per_cm3": 7.723, "by_element": {"Ga": {"coordination": 5.3, "bond_A": 2.002, "bader_charge_e": 2.02, "mean_born_charge_e": 3.6, "shift_against_O_pm_per_MV_per_cm": 0.8, "shift_against_O_pm_per_percent_of_strain": -0.95}, "Hf": {"coordination": 6.5, "bond_A": 2.116, "bader_charge_e": 2.73, "mean_born_charge_e": 5.29, "shift_against_O_pm_per_MV_per_cm": 1.14, "shift_against_O_pm_per_percent_of_strain": -1.42}, "Zr": {"coordination": 6.4, "bond_A": 2.127, "bader_charge_e": 2.69, "mean_born_charge_e": 5.35, "shift_against_O_pm_per_MV_per_cm": 1.16, "shift_against_O_pm_per_percent_of_strain": -1.62}, "Nb": {"coordination": 6.1, "bond_A": 2.026, "bader_charge_e": 2.88, "mean_born_charge_e": 6.16, "shift_against_O_pm_per_MV_per_cm": 0.96, "shift_against_O_pm_per_percent_of_strain": -1.14}, "O": {"coordination": 3.2, "bond_A": 2.094, "bader_charge_e": -1.32, "mean_born_charge_e": -2.61}}, "largest_shear_stress_that_the_held_shape_leaves_GPa": 1.1, "anions'_mean_polar_shift_A": 0.231, "effective_polar_frequency_per_cm": 285, "ions'_part_of_the_permittivity_33": {"linear": 25.9, "between fields of ±1 MV/cm": 26.1}, "with_the_ions_clamped": {"e33_C_per_m2": 0.59, "C33_GPa": 449}, "ions'_part_of_e33_C_per_m2": {"linear": -2.69, "between strains of ±0.5%": -2.7}}}, "tetragonal (P4₂/nmc)": {"mean_static_permittivity": {"r²SCAN+rVV10": 41.3, "r²SCAN": 41.7, "PBEsol": 44.4, "LDA": 42.5, "HSE06": 39.9}, "static_permittivity's_principal_values": {"r²SCAN+rVV10": [18.6, 49.5, 55.8], "r²SCAN": [18.5, 47.6, 59.1], "PBEsol": [20.3, 54.8, 58.1], "LDA": [19.1, 39.9, 68.5], "HSE06": [18.3, 46.9, 54.7]}, "mean_optical_permittivity": {"r²SCAN+rVV10": 4.96, "r²SCAN": 4.92, "PBEsol": 5.43, "LDA": 5.46, "HSE06": 4.58}, "Hill_bulk_and_shear_moduli_GPa": {"r²SCAN+rVV10": [156, 45]}, "gap_eV": {"r²SCAN+rVV10": 3.54, "r²SCAN": 3.61, "PBEsol": 3.1, "LDA": 3.16, "HSE06": 4.86}, "lattice_constants_A": {"r²SCAN+rVV10": [5.266, 5.03, 5.018], "r²SCAN": [5.306, 5.04, 5.028], "PBEsol": [5.253, 5.028, 5.015], "LDA": [5.16, 4.993, 4.977], "HSE06": [5.311, 5.032, 5.02]}, "share_of_Hf_and_Zr_with_eight_bonds_of_those_that_vacancies_allow": {"r²SCAN+rVV10": 0.5, "r²SCAN": 0.46, "PBEsol": 0.46, "LDA": 0.5, "HSE06": 0.38}, "what_explains_them_in_r²SCAN+rVV10": {"volume_per_cation_site_A3": 33.23, "density_g_per_cm3": 7.669, "by_element": {"Ga": {"coordination": 4.5, "bond_A": 1.915, "bader_charge_e": 2.01, "mean_born_charge_e": 3.49, "shift_against_O_pm_per_MV_per_cm": 1.69}, "Hf": {"coordination": 6.3, "bond_A": 2.112, "bader_charge_e": 2.73, "mean_born_charge_e": 5.3, "shift_against_O_pm_per_MV_per_cm": 2.75}, "Zr": {"coordination": 6.3, "bond_A": 2.13, "bader_charge_e": 2.69, "mean_born_charge_e": 5.37, "shift_against_O_pm_per_MV_per_cm": 3.07}, "Nb": {"coordination": 5.3, "bond_A": 1.976, "bader_charge_e": 2.87, "mean_born_charge_e": 6.27, "shift_against_O_pm_per_MV_per_cm": 1.7}, "O": {"coordination": 2.9, "bond_A": 2.073, "bader_charge_e": -1.32, "mean_born_charge_e": -2.61}}, "largest_shear_stress_that_the_held_shape_leaves_GPa": 0.5, "anions'_mean_tetragonal_shift_along_a_b_c_A": [0.38, 0.02, 0.01], "effective_polar_frequency_per_cm": 221, "ions'_part_of_the_permittivity_33": {"linear": 50.5, "between fields of ±1 MV/cm": 59.7}}}, "monoclinic (P2₁/c)": {"mean_static_permittivity": {"r²SCAN+rVV10": 20.5, "r²SCAN": 20.9, "PBEsol": 21.5, "LDA": 20.4, "HSE06": 20.1}, "static_permittivity's_principal_values": {"r²SCAN+rVV10": [16.9, 21.2, 23.2], "r²SCAN": [17.3, 21.6, 23.8], "PBEsol": [17.9, 22.3, 24.3], "LDA": [16.9, 21.2, 23.0], "HSE06": [16.8, 20.8, 22.8]}, "mean_optical_permittivity": {"r²SCAN+rVV10": 4.88, "r²SCAN": 4.85, "PBEsol": 5.33, "LDA": 5.34, "HSE06": 4.51}, "Hill_bulk_and_shear_moduli_GPa": {"r²SCAN+rVV10": [200, 83]}, "gap_eV": {"r²SCAN+rVV10": 3.36, "r²SCAN": 3.43, "PBEsol": 2.9, "LDA": 2.86, "HSE06": 4.63}, "lattice_constants_A": {"r²SCAN+rVV10": [5.305, 5.068, 5.103], "r²SCAN": [5.33, 5.086, 5.107], "PBEsol": [5.29, 5.066, 5.11], "LDA": [5.23, 5.021, 5.079], "HSE06": [5.322, 5.085, 5.097]}, "what_explains_them_in_r²SCAN+rVV10": {"angles_deg": [90.0, 90.0, 98.5], "volume_per_cation_site_A3": 33.93, "density_g_per_cm3": 7.511, "by_element": {"Ga": {"coordination": 5.2, "bond_A": 1.987, "bader_charge_e": 2.02, "mean_born_charge_e": 3.62, "shift_against_O_pm_per_MV_per_cm": 0.89}, "Hf": {"coordination": 6.6, "bond_A": 2.12, "bader_charge_e": 2.72, "mean_born_charge_e": 5.24, "shift_against_O_pm_per_MV_per_cm": 0.56}, "Zr": {"coordination": 6.5, "bond_A": 2.124, "bader_charge_e": 2.68, "mean_born_charge_e": 5.29, "shift_against_O_pm_per_MV_per_cm": 0.59}, "Nb": {"coordination": 6.2, "bond_A": 2.026, "bader_charge_e": 2.87, "mean_born_charge_e": 6.15, "shift_against_O_pm_per_MV_per_cm": 0.55}, "O": {"coordination": 3.2, "bond_A": 2.096, "bader_charge_e": -1.32, "mean_born_charge_e": -2.58}}, "largest_shear_stress_that_the_held_shape_leaves_GPa": 0.9, "effective_polar_frequency_per_cm": 334, "ions'_part_of_the_permittivity_33": {"linear": 16.2, "between fields of ±1 MV/cm": 16.3}}}}, "changes": {"from": "Hf0.5Zr0.5O2, stress-free", "the polar phase's mean static permittivity": {"r²SCAN+rVV10": 4.1, "r²SCAN": 11.9, "PBEsol": 4.0, "LDA": 2.9, "methods_agree_on_the_sign": "yes"}, "the polar phase's e33, in C/m²": {"r²SCAN+rVV10": -0.58, "r²SCAN": -2.31, "PBEsol": -0.48, "LDA": -0.28, "methods_agree_on_the_sign": "yes"}, "the polar phase's d33 with its plane clamped, in pm/V": {"r²SCAN+rVV10": -1.83, "r²SCAN": -8.43, "PBEsol": -1.57, "LDA": -0.85, "methods_agree_on_the_sign": "yes"}, "the tetragonal phase's mean static permittivity": {"r²SCAN+rVV10": -18.9, "r²SCAN": -35.6, "PBEsol": -19.0, "LDA": -3.7, "HSE06": -23.0, "methods_agree_on_the_sign": "yes"}, "the monoclinic phase's mean static permittivity": {"r²SCAN+rVV10": 2.0, "r²SCAN": 2.1, "PBEsol": 2.1, "LDA": 1.9, "HSE06": 2.0, "methods_agree_on_the_sign": "yes"}}, "r²SCAN+rVV10_structure_of_the_polar_phase": {"cell_A": [[10.548, 0.0, 0.0], [0.0, 9.958, 0.0], [0.0, 0.0, 10.052]], "fractional_positions": {"Ga": "0.9740 0.0030 0.9899; 0.5171 0.7398 0.7327; 0.4699 0.5053 0.4941; 0.2213 0.2397 0.9927", "Hf": "0.9850 0.9895 0.5024; 0.0153 0.7659 0.2472; 0.9906 0.4929 0.4984; 0.0167 0.2550 0.7521; 0.7324 0.7525 0.4991; 0.7392 0.2584 0.5009; 0.5149 0.7589 0.2520; 0.4853 0.4944 0.0014; 0.5163 0.2609 0.7507; 0.2714 0.9977 0.2453; 0.2350 0.7616 0.0066; 0.2365 0.7591 0.5062", "Zr": "0.0100 0.7628 0.7536; 0.9897 0.4926 0.9977; 0.0214 0.2490 0.2438; 0.7570 0.9892 0.7487; 0.7683 0.9935 0.2480; 0.7317 0.7587 0.9976; 0.7717 0.4964 0.2511; 0.7333 0.2580 0.0081; 0.4871 0.9955 0.9916; 0.4870 0.9851 0.5115; 0.2616 0.9919 0.7578; 0.2390 0.2558 0.5041", "Nb": "0.7690 0.4895 0.7495; 0.5166 0.2646 0.2602; 0.2694 0.4937 0.7553; 0.2662 0.4890 0.2500", "O": "0.8516 0.8522 0.8667; 0.8846 0.8526 0.6208; 0.8631 0.8548 0.3723; 0.8967 0.8664 0.1177; 0.9321 0.5878 0.8183; 0.8178 0.5860 0.5788; 0.9356 0.5972 0.3270; 0.8201 0.5945 0.0730; 0.8568 0.3582 0.8704; 0.8974 0.3575 0.6238; 0.8642 0.3597 0.3761; 0.8955 0.3602 0.1235; 0.9274 0.0911 0.8225; 0.8186 0.0909 0.5739; 0.9333 0.0921 0.3291; 0.8220 0.0965 0.0761; 0.5963 0.8675 0.8653; 0.6359 0.8839 0.6209; 0.6136 0.8964 0.3729; 0.6405 0.8956 0.1200; 0.6849 0.6369 0.8199; 0.5667 0.6460 0.5695; 0.6815 0.6591 0.3220; 0.5673 0.6565 0.0771; 0.6105 0.3903 0.8823; 0.6589 0.3788 0.6439; 0.5978 0.3901 0.3933; 0.6421 0.3938 0.1359; 0.6700 0.1430 0.8439; 0.5744 0.1531 0.5814; 0.6843 0.1686 0.3199; 0.5659 0.1625 0.0909; 0.3472 0.8709 0.8888; 0.3874 0.8459 0.6364; 0.3646 0.8621 0.3786; 0.3952 0.8633 0.1276; 0.4286 0.5966 0.8228; 0.3136 0.5885 0.5822; 0.4268 0.5936 0.3265; 0.3172 0.5914 0.0840; 0.3537 0.3626 0.8810; 0.3973 0.3660 0.6252; 0.3561 0.3618 0.3721; 0.4077 0.3700 0.1422; 0.4297 0.0962 0.8195; 0.3210 0.0879 0.5747; 0.4381 0.1084 0.3299; 0.3203 0.1036 0.0738; 0.0991 0.8904 0.8914; 0.1348 0.8924 0.6321; 0.1135 0.8867 0.3832; 0.1525 0.8802 0.1419; 0.1848 0.6501 0.8225; 0.0689 0.6597 0.5725; 0.1882 0.6459 0.3231; 0.0698 0.6536 0.0758; 0.1130 0.3965 0.8711; 0.1468 0.3966 0.6290; 0.1164 0.3950 0.3704; 0.1597 0.3788 0.1235; 0.1815 0.1615 0.8234; 0.0704 0.1578 0.5758; 0.1834 0.1538 0.3297; 0.0685 0.1457 0.0703"}}, "notes_on_the_results": {"doubts": ["In r²SCAN the polar cell lies 33% of the way from the pure phase to the tetragonal phase, so its piezoelectric constants can be far from an undistorted one's.", "The polar phase's softest strain has a modulus of 60 GPa in r²SCAN+rVV10, 27 GPa in r²SCAN, 57 GPa in PBEsol and 69 GPa in LDA, so the constants d that involve it are uncertain.", "The methods disagree widely on the polar phase's e33, in C/m²: from -3.68 to -1.89.", "In every method the tetragonal cell has distorted with the cell's own period, and only 38 to 50% of the Hf and Zr that could have eight bonds keep them. That can halve its permittivity."]}, "run_times": ["one phase's search with PET-MAD, and its r²SCAN+rVV10 relaxations in our DFT code, 6 runs (96 atoms): 242 to 555 s each on 8 vCPUs (AMD EPYC).", "r²SCAN+rVV10 relaxations and responses to fields and strains, for 3 phases, in our DFT code (96 atoms): 4,463 s on 16 vCPUs (AMD EPYC).", "the phases relaxed again in r²SCAN, in our DFT code, with steps from PET-MAD (96 atoms): 279 s on 8 vCPUs (AMD EPYC).", "r²SCAN relaxations and responses to fields and strains, for 3 phases, in our DFT code (96 atoms): 2,394 s on 16 vCPUs (AMD EPYC).", "the phases relaxed again in PBEsol, in our DFT code, with steps from PET-MAD (96 atoms): 162 s on 8 vCPUs (AMD EPYC).", "PBEsol relaxations and responses to fields and strains, for 3 phases, in our DFT code (96 atoms): 2,611 s on 16 vCPUs (Intel Xeon).", "the phases relaxed again in LDA, in our DFT code, with steps from PET-MAD (96 atoms): 321 s on 8 vCPUs (AMD EPYC).", "LDA relaxations and responses to fields and strains, for 3 phases, in our DFT code (96 atoms): 1,730 s on 16 vCPUs (AMD EPYC).", "HSE06 relaxations and responses to fields and strains, for 3 phases, in our DFT code (96 atoms): 523 s on one H200."]}